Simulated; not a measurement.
{"formula": "SmPd2Al3", "space_group": "P6/mmm", "property": "sound speeds, the Debye temperature, and rough estimates of the thermal conductivity", "method": {"name": "Christoffel's equation for sound, starting from the crystal as relaxed in OFR2", "program": "VASP 6.6.1", "run_in": "OFR2", "by_quantity": ["Debye temperature, longitudinal speed of sound, transverse speed of sound: OFR2, from the elastic constants"], "in_general": "The elastic constants, from strained cells in the ground state's own method, give the speeds and the Debye temperature. Cahill's model gives the conductivity of a glass, and Slack's formula a rough one for the crystal, with no scattering calculated and the anharmonicity guessed from Poisson's ratio. In our test on 51 measured crystals, with r²SCAN's elastic constants, Slack's was typically off by a factor of 2.6, either way. The ground state's own program gives the stresses. Our own scripts fit the elastic constants to them, and apply the published formulas.", "caveats": ["Our PAW files hold the 4f electrons of Sm in the core, as those of a trivalent ion, so its 4f moments and levels are left out unless a method treats that shell by name."]}, "values": {"longitudinal_sound_speed_of_a_polycrystal_in_km/s": 5.49, "shear_sound_speed_of_a_polycrystal_in_km/s": 3.07, "Debye_mean_of_the_sound_speeds_in_km/s": 3.41, "highest_sound_speed_in_any_direction_in_km/s": 5.99, "lowest_sound_speed_in_any_direction_in_km/s": 2.94, "acoustic_impedance_of_a_polycrystal_in_MRayl": 38.5, "Debye_temperature_from_the_elastic_constants_in_K": 391, "least_lattice_thermal_conductivity_at_300_K_by_Cahill's_model_in_W/(m_K)": 0.86, "lattice_thermal_conductivity_at_300_K_by_Slack's_formula_in_W/(m_K)": null}, "structure": {"cell": {"a": 5.374, "c": 4.206}, "sites": [["Sm", "1a", 0, 0, 0], ["Pd", "2c", "1/3", "2/3", 0], ["Al", "3g", 0.5, 0, 0.5]], "relaxed_in": "OFR2", "starting_structure": "a measured one from the Crystallography Open Database"}, "notes_on_the_results": {"notes": ["Sound, from the elastic constants by VASP's OFR2: in a polycrystal 5.49 km/s lengthwise and 3.07 in shear, from a bulk modulus of 123 GPa, a shear modulus of 66.0 GPa and a density of 7.01 g/cm³. Its acoustic impedance is 38.5 MRayl.", "The three waves' speeds in km/s are 5.31, 3.08 and 2.94 along a; 5.99, 3.08 and 3.08 along c. Over all directions they range from 2.94 to 5.99.", "Debye temperature: 391 K, from a mean speed of 3.41 km/s, which is over the single crystal's directions and weights the slowest waves most.", "Cahill's model gives 0.86 W/(m K) at 300 K for the conductivity that its lattice would have as a glass, which is roughly the least that it could have.", "In OFR2 it is a metal, whose electrons carry and scatter heat, so Slack's estimate is left out."]}, "run_times": {"this_calculation": ["The learned potential PET-OMat, finite-difference Hessian to precondition DFT's relaxation, 4 runs (6 atoms): 1 to 7 s each on 4 vCPUs (Intel Xeon), summing to 15 s.", "VASP, OFR2 relaxation in a fixed cell for the elastic constants, 2 runs (6 atoms, 2,704 k-points, 1 step): 4.0 to 7.5 min each on 16 vCPUs (AMD EPYC).", "VASP, OFR2 relaxation in a fixed cell for the elastic constants, 2 runs (6 atoms, 2,704 k-points, 2 steps): 12 to 33 min each on 32 vCPUs (AMD EPYC).", "Together these used 27 vCPU-hours."]}}